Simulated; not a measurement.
{"formula": "AgCuSn2S4", "space_group": "Fmm2", "property": "band gap", "method": {"name": "HSE06, without phonons or spin–orbit coupling, but for the values that name the coupling", "program": "dft", "known_error": "In our tests HSE06 closed several narrow gaps, of up to 0.3 eV, and an optical one of 0.75 eV. A zero can also be false where the real crystal has a lower symmetry."}, "notes": ["The calculation keeps the crystal's symmetry, so it could miss a gap that needs orbitals or charges to order, or atoms to pair."], "structure": {"cell": {"a": 7.88, "b": 9.483, "c": 9.771}, "sites": [["Ag", "4a", 0, 0, 0], ["Cu", "4a", 0, 0, 0.5015], ["Sn", "8b", 0.25, 0.25, 0.2376], ["S", "8c", 0, 0.2283, 0.4042], ["S", "8d", 0.2316, 0, 0.6457]], "relaxed_in": "r²SCAN", "starting_structure": "a calculated one from the Alexandria database"}, "values": {"band_gap_eV": 0.0, "band_gap_with_spin_orbit_eV": 0.0}, "ground_state": {"method": "r²SCAN", "program": "dft", "energy_above_hull_meV_per_atom": 104, "band_gap_eV": 0.0, "band_gap_with_spin_orbit_eV": 0.0, "magnetic_order": "none"}, "notes_on_the_results": {"notes": ["When HSE06 is made self-consistent with spin–orbit coupling, any gap is still under 0.05 eV."]}, "run_times": {"this_property": ["HSE06 single point with band energies (8 atoms, 105 k-points, bands at 6 k-points): 26 s on 16 vCPUs (AMD EPYC).", "HSE06 single point (8 atoms, 105 k-points): 15 s on 16 vCPUs (AMD EPYC).", "HSE06+SOC single point with band energies (8 atoms, 105 k-points, bands at 2 k-points): 4.3 min on 16 vCPUs (AMD EPYC).", "Together these used 80 vCPU-minutes."]}}